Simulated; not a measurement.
{"formula": "LuTiSi", "space_group": "P4/nmm", "property": "a calculation that gave no result", "of": {"calculation": "the spins' linear response", "settings": {"transition": "Curie", "functional": "r2SCAN"}}, "method": {"name": "the spins' linear response, for the crystal as relaxed in r²SCAN", "program": "dft"}, "notes": ["The remaining notes are on the crystal's structure and ground state.", "r²SCAN can give a metal moments that are too large, or that the real one lacks, and can choose the wrong order."], "structure": {"origin_choice": 2, "cell": {"a": 3.96, "c": 7.437}, "sites": [["Lu", "2c", 0.25, 0.25, 0.3481], ["Ti", "2a", 0.75, 0.25, 0], ["Si", "2c", 0.25, 0.25, 0.753]], "relaxed_in": "r²SCAN", "starting_structure": "a calculated one from the Materials Project"}, "ground_state": {"method": "r²SCAN", "program": "dft", "energy_above_hull_meV_per_atom": 0, "magnetic_order": "ferromagnetic"}, "notes_on_the_results": {"notes": ["The calculation in r²SCAN gave no ordering temperature. The response couldn't be completed, as happens where a moment dies on the finer mesh or the state is unstable, so there are no values."]}, "run_times": {"this_calculation": ["r²SCAN single point (6 atoms, 128 k-points, spin-polarised, light settings): 9 s on 4 vCPUs (AMD EPYC).", "r²SCAN single point with exchange couplings, stopped by an error (6 atoms, 1,183 k-points, spin-polarised): 1.9 min on 16 vCPUs (AMD EPYC).", "Together these used 30 vCPU-minutes."]}}